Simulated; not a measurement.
{"formula": "ZrNF", "space_group": "P2_1/c", "property": "lattice thermal conductivity", "of": {"temperature_K": 300}, "method": {"name": "the phonons' Boltzmann equation with three-phonon, four-phonon and isotope scattering, and wave-like tunnelling between branches, on forces from r²SCAN", "program": "The DFT code, phono3py 4.13 and FourPhonon 1.3, with our own scripts for the force constants", "known_error": "In our test of r²SCAN near 300 K on 44 crystals that are bonded in three dimensions, it lay typically 13% above single crystals' measured values and 50% above polycrystals', and one in ten was off by a factor of 2."}, "notes": ["The crystal is taken as perfectly ordered, and any mixing of its elements on one kind of site, as in a solid solution, would usually lower the conductivity, and greatly if their masses differ widely.", "The conductivity is a mean over directions, for the perfect lattice as it is at 0 K, whether or not that survives to this temperature.", "The force constants were fitted to the forces in 118 randomly displaced supercells, with Born charges found by perturbation theory with r²SCAN.", "The strongest bonds set the cubic forces' share, which says little of a loosely held atom.", "The carriers' medians are weighted by the heat that each mode carries, and that of the free path needn't be the product of the other two. These medians follow whichever modes still carry the heat, so more scattering can raise them.", "The carriers' speed along a direction is only its part that way, and the figures that name no direction are of the mean.", "Branches are counted from the lowest at each wavevector.", "The phonons' mesh has 729 wavevectors, and a listed mode's share of the heat is that of all its equivalent wavevectors together. The modes nearest Γ also stand for the longer waves that the mesh misses, so their shares, and those of the lowest frequencies, depend on the mesh.", "Tunnelling between branches is in the conductivity, and is left out of the shares of the heat and of the medians.", "Wavevectors q are in the reciprocal axes of the conventional cell.", "The remaining notes are on the crystal's structure and ground state.", "The gap in r²SCAN is typically 20 to 30% too narrow, by our tests."], "structure": {"cell": {"a": 5.376, "b": 5.323, "c": 5.395, "beta": 99.98}, "sites": [["Zr", "4e", 0.1796, 0.0214, 0.2848], ["N", "4e", 0.0374, 0.7473, 0.5092], ["F", "4e", 0.4508, 0.1708, 0.6591]], "relaxed_in": "r²SCAN", "starting_structure": "a calculated one from the Materials Project"}, "values": {"conductivity_W_per_m_K": 7.1, "conductivity_by_axis_W_per_m_K": {"a": 4.6, "b": 7.5, "c": 9.1}, "isotopically_pure_conductivity_W_per_m_K": 7.1, "conductivity_in_100_nm_grains_W_per_m_K": 5.8, "conductivity_by_axis_within_one_100_nm_grain_W_per_m_K": {"a": 3.3, "b": 6.4, "c": 7.7}, "frequency_below_which_heat_is_carried_in_100_nm_grains_cm-1": {"50%": 125, "90%": 531}, "percent_of_heat_by_the_lowest_three_branches_in_100_nm_grains": 49, "lattice_thermal_diffusivity_mm2_per_s": 2.8, "isochoric_heat_capacity_MJ_per_m3_K": 2.54, "heat_carriers": {"median_free_path_nm": 9.4, "median_speed_km_per_s": 3.7, "median_lifetime_ps": 2.9, "percent_of_heat_capacity_that_carries_half_the_heat": 3.2}, "heat_carriers_along_the_best_direction": {"median_speed_km_per_s": 3.1, "median_lifetime_ps": 2.6, "percent_of_heat_capacity_that_carries_half_the_heat": 2.6}, "heat_carriers_along_the_worst_direction": {"median_speed_km_per_s": 2.8, "median_lifetime_ps": 6.6, "percent_of_heat_capacity_that_carries_half_the_heat": 0.43}, "frequency_below_which_heat_is_carried_cm-1": {"50%": 102, "90%": 515}, "percent_of_heat_by_frequency_cm-1": {"0 to 100": 49, "100 to 200": 22, "200 to 300": 8, "300 to 400": 2, "400 to 500": 8, "500 to 600": 7, "over 600": 4}, "percent_of_heat_by_branch": {"1": 19, "2": 26, "3": 13, "4": 4, "5": 1, "6": 2, "7 to 36": 35}, "modes_that_carry_the_most_heat": [{"branch": 2, "at": "q = (0, 1/9, 1/9)", "equivalent_wavevectors": 4, "frequency_cm-1": 47, "speed_km_per_s": 4.6, "lifetime_ps": 29, "percent_of_heat": 2.1}, {"branch": 3, "at": "q = (1/9, 0, 0)", "equivalent_wavevectors": 2, "frequency_cm-1": 51, "speed_km_per_s": 7.2, "lifetime_ps": 19, "percent_of_heat": 2.0}, {"branch": 2, "at": "q = (1/9, 1/9, 0)", "equivalent_wavevectors": 4, "frequency_cm-1": 44, "speed_km_per_s": 4.3, "lifetime_ps": 29, "percent_of_heat": 1.9}, {"branch": 1, "at": "q = (0, 0, 1/9)", "equivalent_wavevectors": 2, "frequency_cm-1": 19, "speed_km_per_s": 4.9, "lifetime_ps": 35, "percent_of_heat": 1.7}, {"branch": 2, "at": "q = (1/9, 1/9, −1/9)", "equivalent_wavevectors": 4, "frequency_cm-1": 50, "speed_km_per_s": 4.3, "lifetime_ps": 24, "percent_of_heat": 1.5}, {"branch": 3, "at": "q = (0, 0, 1/9)", "equivalent_wavevectors": 2, "frequency_cm-1": 54, "speed_km_per_s": 7.3, "lifetime_ps": 14, "percent_of_heat": 1.5}, {"branch": 2, "at": "q = (1/9, 0, −1/9)", "equivalent_wavevectors": 2, "frequency_cm-1": 36, "speed_km_per_s": 5.8, "lifetime_ps": 22, "percent_of_heat": 1.5}, {"branch": 1, "at": "q = (1/9, 1/9, −1/9)", "equivalent_wavevectors": 4, "frequency_cm-1": 39, "speed_km_per_s": 4.2, "lifetime_ps": 18, "percent_of_heat": 1.1}], "heat_capacity_weighted_anharmonic_linewidth_percent_of_frequency": 2.2, "cubic_forces_at_classical_thermal_displacements_percent_of_harmonic": 12, "four_phonon_percent_of_heat_carrying_phonons_scattering": 7, "tunnelling_percent_of_conductivity": 7}, "ground_state": {"method": "r²SCAN", "program": "dft", "energy_above_hull_meV_per_atom": 0, "magnetic_order": "none"}, "notes_on_the_results": {"notes": ["The conductivity would be 7% higher without four-phonon scattering, and unchanged in the relaxation-time approximation.", "Our own correction for the longest sound waves, which phono3py's mesh samples poorly, gives 8% of the conductivity.", "The grains' walls are taken to scatter every phonon. The conductivity in grains includes 0.49 W/(m K) of tunnelling, which was calculated again with the walls' scattering added to the modes' widths. The values by axis within one grain include tunnelling.", "Tunnelling isn't calculated again for the mean values without four-phonon scattering and with one isotope of each element, but is held at 0.49 W/(m K).", "By the fitted force constants, the lowest optical mode at Γ is 98 cm⁻¹, with 99% of its kinetic energy on F; and the lowest mode of the waves that double the cell, at q = (1/2, 0, 0), is 52 cm⁻¹, moving the atoms mostly along c, with 86% of its kinetic energy on Zr and 14% on N. A mode can be low because its atoms are heavy, so these shares needn't show which atom is held most loosely.", "A separate calculation of its harmonic spectrum, by frozen waves, found no imaginary mode at its own wavevectors."]}, "run_times": {"this_property": ["Drawing of randomly displaced supercells: 2 s on 4 vCPUs (AMD EPYC).", "r²SCAN single point, 90 runs: from 10 s (36 atoms, 6 k-points) to 25 s (48 atoms, 2×2×2 k-mesh) on 4 vCPUs (AMD EPYC), summing to 25 min.", "r²SCAN single point, 32 runs: from 7 s (48 atoms, 12 k-points) to 14 s (60 atoms, 9 k-points) on 16 vCPUs (AMD EPYC), summing to 5.3 min.", "r²SCAN DFPT permittivity and Born charges with their ground state (12 atoms, 72 k-points, further k-points of its own for the field's response): 8 s on 16 vCPUs (AMD EPYC).", "phono3py and FourPhonon, phonon Boltzmann transport with three-phonon scattering and randomly sampled four-phonon processes, after a fit of force constants to given forces (12 atoms, 729 three-phonon q-points): 6.2 min on 16 vCPUs (AMD EPYC).", "Together these used 4.8 vCPU-hours."]}}